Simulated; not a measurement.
{"formula": "V2WCr6", "space_group": "R-3", "property": "magnetic ground state among collinear orders", "method": {"name": "r²SCAN", "program": "dft", "known_error": "On metals of V to Ni other than oxides and halides in our tests, it told rightly whether a magnet has a net moment or is an antiferromagnet in 82 of 96, made strong magnets' net moments 14% too large on average, and gave moments to 13 of 22 that have no magnetic order. Its competing phases and elements may have used any of our builds. Put on one zero, their energies agreed within 0.13 meV per atom in nine of ten, but about one magnetic run in fifty ended in another state."}, "notes": ["The moments are spins alone, and a site's is that within a sphere whose radius is about 0.4 of its atom's shortest bond.", "The values with spin–orbit coupling rest on a further run, with no atom moved and the spins started along c. All the others leave it out.", "r²SCAN puts the magnetic metals Cr, Fe and Co too low in energy beside many of their compounds, so one that has been made can seem unstable, most of all where that element is among its competing phases.", "Plain r²SCAN's moments in the antiferromagnetic metals that we tested were about right where the measured ones are large, but 1 to 2 μB too high where those are about 2 μB or less. Plain r²SCAN also gives moments, small or large, to many metals that have no magnetic order."], "caution": "Some of these results are doubtful; see the notes after them.", "values": {"magnetic_order": "antiferromagnetic", "kind_of_order_is_decided_in_this_method": true, "net_moment_μB_per_formula_unit": 0.0, "site_moments_μB": {"V": [1.27, -1.27], "W": [0.64, -0.64], "Cr": [2.13, -2.13]}, "with_spin_orbit": {"sizes_of_spin_moments_μB": {"V": 1.26, "W": 0.62, "Cr": 2.13}}, "without_it_on_the_same_k_points": {"sizes_of_spin_moments_μB": {"V": 1.26, "W": 0.63, "Cr": 2.13}}, "list_of_orders": [{"order": "the ground state's order (spins opposed in all of the Cr–V pairs at 2.57 Å)", "energy_meV_per_magnetic_atom": -145}, {"order": "no moments", "energy_meV_per_magnetic_atom": 0}]}, "structure": {"cell": {"a": 7.288, "c": 7.73}, "sites": [["V", "6c", 0, 0, 0.3324], ["W", "3a", 0, 0, 0], ["Cr", "18f", 0.0017, 0.3355, 0.1103]], "relaxed_in": "r²SCAN", "starting_structure": "a calculated one from the Alexandria database"}, "ground_state": {"method": "r²SCAN", "program": "dft", "energy_above_hull_meV_per_atom": 100}, "notes_on_the_results": {"notes": ["By their coarse meshes of k-points, the list's energies can be several meV off.", "Spins are opposed in all of the Cr–V pairs at 2.57 Å and in all of the Cr–Cr pairs at 2.57 Å.", "This is the lowest state found from 27 collinear starts. The list's distances and energies, per V or Cr atom, are from rougher runs with fewer k-points, on one structure close to the final one. With the two compared states relaxed and with the full k-points, this state lies 85 meV per V or Cr atom below the state without moments."]}}